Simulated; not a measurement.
{"formula": "Ni2HfSn", "space_group": "Fm-3m", "property": "relaxed structure and ground state", "method": {"name": "PBE0", "program": "dft", "in_general": "The crystal is relaxed with density functional theory in a plane-wave PAW code, using PBE0, a hybrid functional with a quarter of exact exchange, with spin. DFT starts from a learned potential's guess (PET-MAD or PET-OMat) where that lies near the starting structure, and from the starting structure too where the guess goes far. A few collinear magnetic orders are tried wherever a moment survives, and the relaxation keeps the starting symmetry unless such an order lowers it. All this is at 0 K, for perfectly ordered crystals, without zero-point energy, spin–orbit coupling, a Hubbard U or long-range dispersion forces. Here r²SCAN relaxes each crystal first and searches its magnetic orders. PBE0 then relaxes it again on a coarser k-mesh, and its energy is corrected to the usual mesh by the change that r²SCAN shows between the two. In HSE06, where we tested it, that leaves an error of about 2 meV per atom in an insulator, and up to 20 in a metal. Where both functionals give a crystal no moments and a gap of over 0.15 eV, and r²SCAN shows that the coarser mesh displaces its structure, that is corrected in the same way.", "caveats": ["Elemental Ni's magnetic order and energy are in doubt, since its d orbitals have several states. In our tests in HSE06, a ferromagnet of lower symmetry lay 0.05 eV per atom below the cubic one that was compared."]}, "notes": ["PBE0 began from r²SCAN's result, and ran on a coarser k-mesh. Its energy is corrected to the usual mesh by the change that r²SCAN shows between the two, which in a metal leaves it uncertain by 5 to 20 meV per atom.", "Elemental Ni's magnetic order and energy are in doubt, since its d orbitals have several states. In our tests in HSE06, a ferromagnet of lower symmetry lay 0.05 eV per atom below the cubic one that was compared."], "structure": {"cell": {"a": 6.229}, "sites": [["Ni", "8c", 0.25, 0.25, 0.25], ["Hf", "4a", 0, 0, 0], ["Sn", "4b", 0.5, 0.5, 0.5]], "relaxed_in": "PBE0", "starting_structure": "a measured one from the Crystallography Open Database", "before_relaxation": {"space_group": "Fm-3m", "cell": {"a": 6.24}, "sites": [["Ni", "8c", 0.25, 0.25, 0.25], ["Hf", "4a", 0, 0, 0], ["Sn", "4b", 0.5, 0.5, 0.5]]}}, "values": {"volume_Å3_per_atom": 15.11, "density_g_per_cm3": 11.39, "formation_energy_eV_per_atom": -0.573, "band_gap_eV": 0.0, "magnetic_order": "none"}, "measured": ["Measured at an unlisted temperature: a = 6.240 Å (Journal of Magnetism and Magnetic Materials 30, 374, 1983; COD 1523151). The relaxed volume is 0.5% smaller."], "notes_on_the_results": {"notes": ["Relaxed Ni₂HfSn: space group Fm-3m, 4 atoms in the primitive cell, 15.11 Å³ per atom, 11.39 g/cm³", "Neighbours: Ni has 4 Hf at 2.70 Å, 4 Sn at 2.70 Å and 6 Ni at 3.11 Å. Hf has 8 Ni at 2.70 Å and 6 Sn at 3.11 Å. Sn has 8 Ni at 2.70 Å and 6 Hf at 3.11 Å.", "Formation energy: −0.573 eV per atom, from fcc Ni (space group Fm-3m, antiferromagnetic in the lowest state that our search found in PBE0, unlike the real metal), hcp Hf (space group P6_3/mmc) and grey Sn (space group Fd-3m).", "Magnetism: no moments. No lower state with moments came from a search in r²SCAN, or from a start with high spins in PBE0.", "r²SCAN had relaxed the crystal to 15.09 Å³ per atom.", "Band gap (PBE0): none, so it is a metal."]}, "run_times": {"this_calculation": ["r²SCAN single point, 6 runs (4 atoms): from 3 s (5×5×5 k-mesh, spin-polarised) to 8 s (15×15×15 k-mesh) on 4 vCPUs (Intel Xeon), summing to 32 s.", "r²SCAN relaxation, 2 runs (4 atoms, 4 steps): 5 s (9×9×9 k-mesh) and 13 s (15×15×15 k-mesh) on 4 vCPUs (Intel Xeon).", "PBE0 single point, 3 runs (4 atoms, 7×7×7 k-mesh): from 44 s to 89 s (spin-polarised) on 16 vCPUs (AMD EPYC), summing to 3.5 min.", "PBE0 relaxation (4 atoms, 7×7×7 k-mesh, 3 steps): 92 s on 16 vCPUs (AMD EPYC).", "Together these used 84 vCPU-minutes."]}}